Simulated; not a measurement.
{"formula": "LaCuW2O8", "space_group": "P-1", "property": "band gap under pressure", "method": {"name": "r²SCAN, from cells of slightly less and more volume with the shape and atoms relaxed, at 0 K", "program": "dft", "known_error": "In our tests of r²SCAN on nine mostly stiff crystals without moments, the gap's dE/d ln V was on average 1.0 eV from the measured one and its dE/dP 7 meV per GPa, though a soft crystal's error per GPa can be many times that."}, "notes": ["The slopes leave out spin–orbit coupling, which can change them.", "The remaining notes are on the crystal's structure and ground state.", "r²SCAN binds monovalent Cu in oxides too weakly against divalent Cu and the metal, by about 0.1 eV for each Cu atom in our test against measurement. So it makes Cu₂O unstable against CuO and Cu, though the real one is stable.", "r²SCAN puts Cu's and Ag's filled d levels too high, so such a compound's gap is typically 0.8 to 1.5 eV too narrow, and can close."], "caution": "Some of these results are doubtful; see the notes after them.", "values": {"gap_slope_with_pressure_meV_per_GPa": 3.0, "gap_slope_with_log_volume_eV": -0.25, "least_direct_gap_slope_with_log_volume_eV": -0.72, "hydrostatic_bulk_modulus_GPa": 84.8}, "structure": {"cell": {"a": 7.235, "b": 7.453, "c": 7.653, "alpha": 115.33, "beta": 115.44, "gamma": 90.98}, "sites": [["La", "2i", 0.1797, 0.2823, 0.4537], ["Cu", "2i", 0.2252, 0.6914, -0.0341], ["W", "2i", 0.2703, 0.2999, 0.0312], ["W", "2i", 0.3565, 0.9002, 0.7074], ["O", "2i", 0.052, 0.3092, 0.0883], ["O", "2i", 0.1495, 0.9962, 0.8041], ["O", "2i", 0.1802, 0.6476, 0.5567], ["O", "2i", 0.1987, 0.371, 0.8189], ["O", "2i", 0.2942, 0.9856, 0.5136], ["O", "2i", 0.3883, 0.1683, 0.2531], ["O", "2i", 0.4611, 0.5292, 0.2636], ["O", "2i", 0.4814, 0.8261, 0.0116]], "relaxed_in": "r²SCAN", "starting_structure": "a measured one from the Crystallography Open Database"}, "ground_state": {"method": "r²SCAN", "program": "dft", "energy_above_hull_meV_per_atom": 13, "band_gap_eV": 1.5, "band_gap_with_spin_orbit_eV": 1.45, "magnetic_order": "none"}, "notes_on_the_results": {"notes": ["With 2% less and more volume (steps of 0.02 in ln V), and the shape and atoms relaxed, the pressure changes by +1.75 and −1.64 GPa, which is a bulk modulus of 84.8 GPa. Each 1% of volume changes a by 0.07%, b by 0.34% and c by 0.45%, and the angles too.", "The r²SCAN gap changes by +7 meV when squeezed and by −3 meV when stretched, so dE/d ln V is −0.25 eV and dE/dP is 3.0 meV per GPa. The two sides differ, so that slope is rough.", "The least direct gap changes by +18 meV when squeezed and by −11 meV when stretched, so its dE/d ln V is −0.72 eV and its dE/dP is 8.5 meV per GPa. The two sides differ, so that slope is rough.", "A slope of under 1 eV in the volume is within the method's error, so even its sign is unsure."]}, "run_times": {"this_property": ["r²SCAN relaxation in a fixed cell, 9 runs (24 atoms, 5×5×5 k-mesh): from 37 s (4 steps) to 85 s (6 steps) on 16 vCPUs (AMD EPYC), summing to 9.6 min.", "r²SCAN single point with band energies, 3 runs (24 atoms, 36 k-points, bands at 39 k-points): 13 to 16 s each on 16 vCPUs (AMD EPYC), summing to 43 s.", "Together these used 2.7 vCPU-hours."]}}